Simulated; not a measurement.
{"formula": "AuSnSe2", "space_group": "R-3m", "property": "relaxed structure and formation energy", "method": {"name": "r²SCAN+rVV10", "program": "our DFT code"}, "notes": ["A learned potential took the relaxation's first steps, and DFT finished it. No distortion of lower symmetry was looked for, except any that an order of spins or orbitals brings, so the crystal may be unstable against one.", "The values with spin–orbit coupling rest on a further run, with no atom moved. All the others leave it out. In our tests on six compounds, our DFT code and VASP differed by 0.01 eV per atom on average in the coupling's effect on the formation energy.", "The hull is built from a list of measured and predicted phases of these elements, in the same method. Most of those were relaxed by a learned potential and then loosely by DFT, which in a few left the potential's cell as it was.", "In our tests the cohesive energies of 22 transition metals missed by 0.4 eV per atom on average, and a compound carries its elements' errors in proportion.", "The states at the Fermi level are averaged over about 0.1 eV.", "The formation energy is relative to fcc Au, grey Sn and trigonal Se."], "values": {"formation_energy_eV_per_atom": -0.138, "energy_above_hull_meV_per_atom": 195, "cohesive_energy_eV_per_atom": 3.31, "band_gap_eV": 0.0, "states_at_fermi_level_per_eV_per_atom": 0.45, "unenhanced_sommerfeld_coefficient_mJ_per_K2_per_mol_of_atoms": 1.06, "density_g_per_cm3": 6.78, "volume_Å3_per_atom": 28.98, "magnetic_order": "none", "formation_energy_with_spin_orbit_eV_per_atom": -0.121, "band_gap_with_spin_orbit_eV": 0.0, "states_at_fermi_level_with_spin_orbit_per_eV_per_atom": 0.45, "dimensions_of_bonding": 3, "is_polar": false, "nearest_neighbours_Å": {"Au–Se": 2.38, "Sn–Se": 2.83}, "neighbours": {"Au": "2 Se at 2.38 Å (180° apart)", "Sn": "6 Se at 2.83 Å [SnSe₆ octahedron, angles 85 to 95°]", "Se": "1 Au at 2.38 Å and 3 Sn at 2.83 Å"}, "lowest_mixture_of_other_formulas": [{"formula": "SnSe2", "space_group": "P-3m1", "share_of_atoms": 0.75, "formation_energy_eV_per_atom": -0.443, "structure_is_from": "the Materials Project"}, {"formula": "Au", "share_of_atoms": 0.25}], "energy_above_that_mixture_meV_per_atom": 195}, "structure": {"cell": {"a": 4.155, "c": 23.262}, "sites": [["Au", "3a", 0, 0, 0], ["Sn", "3b", 0, 0, 0.5], ["Se", "6c", 0, 0, 0.1022]], "relaxed_in": "r²SCAN+rVV10", "before_relaxation": {"source": "a calculated one from the Alexandria database", "space_group": "R-3m", "cell": {"a": 4.328, "c": 23.154}, "sites": [["Au", "3a", 0, 0, 0], ["Sn", "3b", 0, 0, 0.5], ["Se", "6c", 0, 0, 0.1039]]}}, "notes_on_the_results": {"notes": ["Through its 6 Se, Sn shares edges with 6 Sn. That count leaves out Au.", "Another structure of this formula, one built by analogy with a form of AgSnSe₂, in space group R-3m too but with its atoms arranged differently, lies 75 meV per atom below the crystal. That structure has a formation energy of −0.213 eV per atom and 22.3 Å³ per atom, and is listed with 4 atoms in its primitive cell. On its own mesh of k-points, that structure's gap is zero in r²SCAN+rVV10.", "No lower state came from starting with parallel or opposed spins."], "on_the_method": {"known_error": "On compounds with a large volume per atom in our tests, it missed measured formation enthalpies by 0.06 eV per atom and volumes by 1.7% on average. Its competing phases and elements may have used any of our builds. Put on one zero, their energies agreed within 0.13 meV per atom in nine of ten, but about one magnetic run in fifty ended in another state."}}, "run_times": {"relaxation_and_ground_state": ["The learned potential PET-MAD, first guess at the structure, which DFT may not use (4 atoms): 11 s on 4 vCPUs (AMD EPYC).", "Our DFT code, r²SCAN+rVV10 single point, 7 runs: from 6 s (4 atoms, 338 k-points, light settings) to 21 s (8 atoms, 169 k-points, spin-polarised, light settings) on 4 vCPUs (Intel Xeon), summing to 78 s.", "Our DFT code, r²SCAN+rVV10 single point, 2 runs (8 atoms, 196 k-points, spin-polarised, light settings): 10 to 12 s each on 16 vCPUs (Intel Xeon).", "Our DFT code, r²SCAN+rVV10 relaxation (4 atoms, 392 k-points, 6 steps): 21 s on 4 vCPUs (Intel Xeon).", "Our DFT code, r²SCAN+rVV10 relaxation (4 atoms, 2,048 k-points, 5 steps): 14 s on 16 vCPUs (Intel Xeon).", "Our DFT code, r²SCAN+rVV10 single point with band energies (4 atoms, 400 k-points, bands at 213 k-points): 20 s on 4 vCPUs (Intel Xeon).", "Our DFT code, r²SCAN+rVV10 single point with density of states (4 atoms, 1,372 k-points): 5 s on 16 vCPUs (Intel Xeon).", "Our DFT code, r²SCAN+rVV10+SOC single point with density of states (4 atoms, 1,372 k-points): 15 s on 16 vCPUs (Intel Xeon).", "Together these used 24 vCPU-minutes."]}}